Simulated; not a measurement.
{"material": "amorphous SiO₂/largely crystalline HfO₂ with an oxide layer of 50% Al and 50% W", "family": "dipole layers between amorphous silica and largely crystalline hafnia", "design": {"dopant": "Al", "codopant": "W", "share": 50}, "added_cations_1e14_per_cm2": {"Al": 3.63, "W": 3.63}, "method": "Learned potentials made this structure. NEP89 quenched the two films, and PET-MAD relaxed them, and then, with every mass set to 25 u, melted the middle of the stack at 5000 K, held it at 3200 K for 4.5 ps, cooled it to 1400 K in 9 ps and then to 100 K, and relaxed it. r²SCAN at 500 eV (PAW, Γ point, dipole correction) then relaxed it for up to 12 steps, towards 0.12 eV/Å. Atoms tagged 0 stayed where the potentials put them, and those tagged 2 moved as one body. The undoped stacks' and crystalline oxides' values were calculated beforehand in the DFT code, with the same PAW files. A threshold shift is the vacuum step of a blank, which is the same stack with a layer of HfO₂, less this stack's.", "check_against_measurements": "This method missed its check: for six elements, differences between mean shifts were 0.32 V off, where 0.25 was allowed and predicting no change gives 0.44. That supports a large change's direction, and not its size. The other quantities are unchecked. Measured with Al alone, in other stacks: +40 mV for each 10¹⁴/cm² (Suarez-Segovia et al., IEEE Electron Device Letters), and +0.12 V for 0.56 nm of its oxide (Zheng et al., IEEE Transactions on Electron Devices, 2022). No measured shift was compared for W.", "limits": "There is no silicon channel, gate metal or fixed charge, and the layer was put at the interface by hand. The potentials have no explicit long-range electrostatics. PET-MAD's energies favour large dipoles more than r²SCAN's do, so it probably exaggerates differences between layers. The slab's free faces can set its gap. The melt's height is fixed by an assumed volume for each oxide, which the added thickness mostly repeats.", "note": "This is one small glass. Its step scatters from glass to glass by 0.6 to 1.2 V, depending on the layer, so only the mean of many is a prediction. A state's shares are as the DFT code divides it among the atoms, and another division would give other shares.", "zero_of_the_shifts": "The blank only adds HfO₂ to HfO₂, which should shift nothing, yet its vacuum step lies 0.26 ± 0.05 V from that of the stack with no layer, for an unknown cause. So the zero of these shifts is unsure by about that much, and those from the blank were mostly more negative than the measured ones.", "threshold_shift_of_all_cells_V": {"mean": 0.095, "standard_error": 0.073, "cells": 124, "mean_from_the_stack_with_no_layer": 0.362}, "r2SCAN": {"vacuum_step_hafnia_less_silica_eV": -2.452, "slab_gap_eV": 2.147, "highest_filled_state_shares": {"Si": 0.04, "O": 0.96, "Hf": 0.0, "Al": 0.0, "W": 0.0}, "lowest_empty_state_shares": {"Si": 0.0, "O": 0.36, "Hf": 0.06, "Al": 0.0, "W": 0.58}, "threshold_shift_V": 1.601, "largest_force_left_eV_per_angstrom": 0.09, "dopants": {"Al": {"effective_coordination_number": 4.14, "oxygen_bond_angstrom": 1.774, "share_of_its_oxygens_on_Si": 0.29, "share_of_its_oxygens_on_Hf": 0.5}, "W": {"effective_coordination_number": 4.55, "oxygen_bond_angstrom": 1.833, "share_of_its_oxygens_on_Si": 0.11, "share_of_its_oxygens_on_Hf": 0.58}}, "Si_O_Si_bridges": 44, "oxygens_on_one_Si": 8, "O_O_bonds": 0}, "structure_from_the_learned_potentials": {"cell_angstrom": [10.5, 10.5, 30.0], "elements": "Si O Si O O O O O O Si O O O O Si Si O Si O Si O O O O Si O Si Si O O Si O O Si Si Si O O O Si O Si O O O Si Si Si Si O O O O O O O O O O O Si Si O O Si O O Si O O O O O O O Hf Hf O O Hf O O O Hf O O Hf O Hf O O Hf O Hf O O Hf Hf O O Hf O O Hf O O O O Hf Hf Hf O O O O O Hf O Hf O O O O O O O O Hf Hf O O O Hf Hf Hf O O O O O O Hf Hf O Al O O O W O O O O O O O Al O W Al O O O O O O W O W Al", "tags": "00010100001101010001111001111001111101100101001000011001000111011110001111212111112121212121211111221211212122221112212222211211122122121222122211111111111111111111111111", "positions_angstrom": [[9.522, 5.212, 6.666], [1.116, 10.161, 7.877], [8.882, 2.516, 6.66], [1.555, 7.218, 13.24], [2.77, 6.05, 5.834], [3.659, 3.801, 14.721], [8.828, 3.955, 5.882], [6.67, 3.954, 9.232], [2.35, 8.626, 5.952], [1.227, 9.735, 6.287], [9.907, 8.583, 12.721], [8.681, 4.057, 13.342], [7.623, 1.512, 6.392], [4.434, 8.332, 10.278], [9.323, 7.994, 6.606], [3.418, 4.451, 9.398], [2.025, 3.406, 5.571], [4.542, 7.228, 9.117], [2.175, 1.933, 7.622], [2.546, 0.457, 11.487], [8.272, 0.657, 11.111], [0.82, 1.975, 9.728], [2.474, 2.055, 11.766], [5.944, 7.46, 8.298], [6.15, 8.318, 6.918], [3.83, 10.249, 12.121], [0.252, 9.809, 13.355], [10.012, 8.286, 9.649], [2.662, 0.239, 9.869], [8.635, 5.38, 8.034], [1.447, 2.0, 6.165], [6.222, 9.835, 11.488], [6.128, 2.043, 11.17], [4.857, 7.995, 14.415], [9.515, 4.43, 11.983], [1.399, 2.942, 10.915], [1.71, 0.561, 5.444], [4.277, 3.126, 9.703], [4.846, 6.509, 14.958], [3.375, 7.465, 6.402], [9.518, 6.581, 5.824], [6.845, 0.777, 11.926], [7.717, 8.217, 6.498], [4.307, 5.761, 9.752], [3.365, 7.484, 8.028], [2.111, 4.739, 6.548], [0.298, 7.283, 12.237], [8.258, 4.146, 9.009], [6.875, 0.624, 7.559], [3.033, 4.495, 7.843], [9.944, 7.774, 8.112], [6.837, 0.936, 13.534], [0.25, 3.402, 11.929], [5.924, 9.937, 7.011], [8.842, 2.826, 8.257], [10.241, 9.924, 9.828], [4.935, 7.755, 5.947], [0.576, 4.932, 7.046], [10.242, 9.147, 5.918], [0.54, 7.491, 10.608], [8.614, 10.117, 9.926], [5.804, 2.649, 9.697], [5.98, 1.523, 8.551], [8.428, 8.476, 10.131], [4.826, 9.054, 11.655], [8.816, 4.342, 10.521], [4.791, 7.928, 12.8], [1.67, 0.915, 8.774], [10.326, 1.927, 6.288], [8.086, 10.448, 8.404], [2.092, 4.289, 10.316], [9.935, 5.94, 12.287], [6.735, 3.693, 18.779], [1.54, 8.794, 20.066], [1.413, 4.642, 24.551], [1.264, 10.412, 18.796], [8.418, 6.086, 23.021], [1.344, 1.041, 20.791], [8.512, 8.976, 20.886], [10.254, 7.623, 20.323], [5.0, 4.512, 17.067], [9.843, 0.603, 13.796], [6.662, 2.251, 22.545], [10.353, 2.703, 20.33], [1.407, 2.198, 24.489], [10.064, 6.469, 18.652], [3.162, 3.494, 24.128], [6.938, 0.995, 18.976], [6.663, 3.501, 24.132], [1.663, 3.545, 20.3], [4.916, 9.892, 24.548], [3.109, 2.264, 20.467], [10.16, 7.494, 22.53], [3.056, 7.418, 20.371], [8.239, 0.996, 20.98], [1.326, 6.427, 20.933], [6.612, 0.326, 15.442], [5.115, 10.401, 18.989], [6.666, 10.221, 22.735], [8.419, 9.898, 24.546], [6.676, 2.465, 20.413], [3.166, 4.965, 22.736], [7.999, 4.738, 17.006], [6.627, 7.642, 20.399], [10.163, 10.22, 22.724], [10.13, 3.931, 18.682], [3.161, 2.244, 22.54], [7.003, 9.134, 18.955], [4.916, 0.835, 23.026], [10.166, 8.747, 24.114], [1.414, 0.832, 23.013], [10.155, 2.248, 22.534], [9.82, 1.098, 19.126], [3.208, 6.137, 18.857], [8.438, 6.405, 20.76], [8.414, 2.206, 24.497], [4.916, 6.083, 23.024], [2.08, 3.678, 17.067], [3.168, 8.746, 24.118], [6.676, 7.499, 22.539], [3.17, 7.492, 22.535], [3.168, 10.217, 22.727], [4.91, 4.644, 24.556], [2.296, 9.402, 17.51], [4.712, 8.736, 20.023], [1.416, 7.45, 24.484], [5.053, 1.058, 20.845], [0.822, 5.393, 17.362], [8.455, 5.005, 19.055], [8.426, 7.455, 24.496], [6.665, 4.971, 22.742], [6.617, 6.303, 18.929], [8.414, 0.839, 23.019], [1.415, 6.078, 23.017], [4.94, 5.137, 19.004], [4.909, 2.201, 24.502], [4.721, 3.545, 20.235], [4.921, 7.451, 24.494], [8.416, 4.649, 24.553], [10.165, 4.965, 22.732], [4.947, 6.348, 20.888], [6.671, 8.748, 24.124], [10.162, 3.495, 24.124], [1.417, 9.892, 24.539], [3.432, 9.901, 16.328], [6.252, 1.95, 16.438], [6.611, 4.239, 15.095], [10.198, 4.931, 15.794], [2.511, 2.73, 15.603], [9.009, 2.582, 15.686], [8.267, 6.485, 14.703], [1.281, 10.286, 12.217], [3.427, 8.653, 15.032], [1.576, 6.751, 16.233], [9.855, 9.234, 18.832], [5.998, 9.017, 14.854], [6.591, 3.57, 16.933], [1.047, 2.459, 14.705], [9.88, 1.096, 15.601], [1.772, 7.84, 14.884], [0.877, 9.383, 14.794], [0.604, 0.967, 16.919], [8.455, 3.593, 20.612], [8.515, 0.006, 16.128], [3.247, 1.104, 15.767], [5.041, 10.101, 17.025], [8.484, 4.853, 15.067], [3.225, 0.911, 18.941], [8.443, 10.262, 19.552], [4.976, 4.879, 15.321]]}, "structure_after_r2SCAN": {"cell_angstrom": [10.5, 10.5, 30.0], "elements": "Si O Si O O O O O O Si O O O O Si Si O Si O Si O O O O Si O Si Si O O Si O O Si Si Si O O O Si O Si O O O Si Si Si Si O O O O O O O O O O O Si Si O O Si O O Si O O O O O O O Hf Hf O O Hf O O O Hf O O Hf O Hf O O Hf O Hf O O Hf Hf O O Hf O O Hf O O O O Hf Hf Hf O O O O O Hf O Hf O O O O O O O O Hf Hf O O O Hf Hf Hf O O O O O O Hf Hf O Al O O O W O O O O O O O Al O W Al O O O O O O W O W Al", "tags": "00010100001101010001111001111001111101100101001000011001000111011110001111212111112121212121211111221211212122221112212222211211122122121222122211111111111111111111111111", "positions_angstrom": [[9.522, 5.212, 6.666], [1.116, 10.161, 7.877], [8.882, 2.516, 6.66], [1.664, 7.12, 13.046], [2.77, 6.05, 5.834], [3.497, 3.73, 14.381], [8.828, 3.955, 5.882], [6.67, 3.954, 9.232], [2.35, 8.626, 5.952], [1.227, 9.735, 6.287], [9.959, 8.47, 12.655], [8.577, 3.945, 13.18], [7.623, 1.512, 6.392], [4.371, 8.375, 10.217], [9.323, 7.994, 6.606], [3.418, 4.457, 9.394], [2.025, 3.406, 5.571], [4.542, 7.228, 9.117], [2.175, 1.933, 7.622], [2.573, 0.443, 11.467], [8.304, 0.67, 11.087], [0.82, 1.954, 9.737], [2.494, 2.038, 11.771], [5.944, 7.46, 8.298], [6.15, 8.318, 6.918], [3.849, 10.228, 12.124], [0.288, 9.706, 13.276], [9.98, 8.252, 9.642], [2.692, 0.253, 9.854], [8.635, 5.38, 8.034], [1.447, 2.0, 6.165], [6.211, 9.891, 11.297], [6.144, 2.085, 11.156], [4.919, 7.896, 14.267], [9.528, 4.371, 11.933], [1.422, 2.921, 10.906], [1.71, 0.561, 5.444], [4.27, 3.126, 9.688], [4.771, 6.391, 14.724], [3.375, 7.465, 6.402], [9.518, 6.581, 5.824], [6.852, 0.787, 11.84], [7.717, 8.217, 6.498], [4.305, 5.766, 9.765], [3.365, 7.484, 8.028], [2.111, 4.739, 6.548], [0.339, 7.175, 12.147], [8.258, 4.146, 9.009], [6.875, 0.624, 7.559], [3.033, 4.495, 7.843], [9.944, 7.774, 8.112], [6.811, 0.842, 13.451], [0.26, 3.351, 11.915], [5.924, 9.937, 7.011], [8.842, 2.826, 8.257], [10.246, 9.878, 9.845], [4.935, 7.755, 5.947], [0.576, 4.932, 7.046], [10.242, 9.147, 5.918], [0.494, 7.364, 10.526], [8.619, 10.105, 9.913], [5.796, 2.66, 9.676], [5.98, 1.523, 8.551], [8.404, 8.467, 10.13], [4.852, 9.078, 11.562], [8.864, 4.36, 10.479], [4.95, 7.915, 12.657], [1.67, 0.915, 8.774], [10.326, 1.927, 6.288], [8.086, 10.448, 8.404], [2.096, 4.28, 10.321], [9.973, 5.848, 12.341], [6.572, 3.624, 18.474], [1.389, 8.689, 19.767], [1.245, 4.541, 24.198], [1.14, 10.315, 18.501], [8.25, 5.986, 22.668], [1.191, 0.94, 20.449], [8.339, 8.891, 20.54], [10.103, 7.537, 19.988], [4.828, 4.388, 16.746], [9.776, 0.429, 13.722], [6.493, 2.151, 22.192], [10.159, 2.594, 19.985], [1.238, 2.098, 24.135], [9.936, 6.375, 18.342], [2.994, 3.394, 23.774], [6.766, 0.905, 18.655], [6.495, 3.401, 23.778], [1.469, 3.451, 19.973], [4.748, 9.792, 24.195], [2.936, 2.206, 20.124], [9.992, 7.393, 22.177], [2.89, 7.303, 20.024], [8.108, 0.907, 20.626], [1.163, 6.322, 20.591], [6.534, 0.202, 15.325], [4.932, 10.318, 18.685], [6.498, 10.12, 22.381], [8.251, 9.798, 24.192], [6.509, 2.376, 20.072], [2.998, 4.865, 22.383], [7.814, 4.712, 16.732], [6.447, 7.552, 20.04], [9.994, 10.12, 22.371], [9.958, 3.835, 18.362], [2.993, 2.144, 22.187], [6.831, 9.043, 18.614], [4.748, 0.735, 22.672], [9.998, 8.647, 23.761], [1.246, 0.732, 22.66], [9.986, 2.147, 22.181], [9.652, 1.01, 18.77], [3.01, 5.989, 18.531], [8.268, 6.32, 20.422], [8.246, 2.105, 24.144], [4.748, 5.983, 22.671], [1.963, 3.569, 16.792], [2.999, 8.646, 23.765], [6.508, 7.399, 22.186], [3.001, 7.392, 22.182], [3.0, 10.116, 22.374], [4.742, 4.544, 24.203], [2.232, 9.294, 17.269], [4.54, 8.629, 19.686], [1.247, 7.35, 24.13], [4.881, 0.963, 20.514], [0.753, 5.306, 17.116], [8.308, 4.926, 18.744], [8.257, 7.355, 24.143], [6.497, 4.871, 22.389], [6.435, 6.227, 18.586], [8.246, 0.739, 22.666], [1.247, 5.978, 22.664], [4.78, 5.037, 18.663], [4.741, 2.101, 24.148], [4.559, 3.452, 19.91], [4.753, 7.351, 24.141], [8.247, 4.549, 24.199], [9.996, 4.865, 22.378], [4.774, 6.243, 20.539], [6.503, 8.648, 23.771], [9.993, 3.395, 23.77], [1.249, 9.792, 24.185], [3.284, 9.854, 16.031], [6.129, 1.866, 16.219], [6.486, 4.127, 14.816], [10.04, 4.97, 15.57], [2.371, 2.662, 15.296], [8.906, 2.568, 15.542], [8.037, 6.446, 14.429], [1.291, 10.268, 12.164], [3.472, 8.566, 14.816], [1.611, 6.591, 15.99], [9.722, 9.134, 18.52], [6.092, 8.822, 14.808], [6.448, 3.498, 16.624], [0.867, 2.414, 14.463], [9.763, 1.076, 15.457], [1.859, 7.706, 14.684], [0.969, 9.254, 14.672], [0.572, 0.923, 16.683], [8.285, 3.503, 20.294], [8.436, -0.008, 16.09], [3.108, 1.034, 15.443], [4.893, 10.08, 16.724], [8.339, 4.838, 14.833], [3.072, 0.851, 18.619], [8.285, 10.166, 19.201], [4.842, 4.748, 14.994]]}, "run_times": ["melt and quench of 2 cells with the learned potential PET-MAD, 64 runs (170 atoms): 2,884 to 5,459 s each on 4 vCPUs (AMD EPYC).", "r²SCAN relaxation, 127 runs (170 atoms): 126 to 1,342 s each on 16 vCPUs (AMD EPYC, Intel Xeon).", "HSE06 single point, 4 runs (170 atoms): 478 to 1,537 s each on 16 vCPUs (AMD EPYC, Intel Xeon)."]}